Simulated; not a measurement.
{"formula": "BiGaO2S", "space_group": "P4mm", "property": "Pockels effect", "method": {"name": "r²SCAN perturbation theory for χ⁽²⁾, the Raman tensors, the Born charges and the vibrations at Γ, in a clamped cell at 0 K and at low optical frequency", "program": "The DFT code, with our own scripts for combining those by Veithen, Gonze and Ghosez's formula", "known_error": "In our tests on ten bulk crystals with gaps over 1.5 eV in r²SCAN, a main entry was typically 16% from the measured one and 0.6 to 1.3 times it, but three or four times off against films of AlN and GaN, and other entries were rougher."}, "notes": ["r is in Voigt's notation, with x, y and z along a, b and c. Symmetry gives the entries that aren't listed, and all change sign in the inverted crystal.", "Each largest value is over all polarisations of the light and directions of the field. The field's sense, which isn't given, is the one that makes r positive, and its parts' signs follow that.", "A field E changes the refractive index n by −n³rE/2.", "If spin–orbit coupling, which this response leaves out, makes the real gap narrower than r²SCAN's is without it, the electrons' response is probably larger.", "Where a cation has a lone pair, as Pb, Bi and Sn can, r²SCAN can greatly overstate the polar distortion, as it did in PbTiO₃ and Sn₂P₂S₆.", "The tests that give the known error had no compound of Bi."], "caution": "The crystal's structure or ground state is in some doubt; see the notes after the results.", "structure": {"cell": {"a": 3.781, "c": 5.647}, "sites": [["Bi", "1a", 0, 0, 0], ["Ga", "1b", 0.5, 0.5, 0.3658], ["O", "2c", 0.5, 0, 0.246], ["S", "1b", 0.5, 0.5, 0.7605]], "relaxed_in": "r²SCAN", "starting_structure": "a calculated one from the Open Quantum Materials Database"}, "values": {"largest_r_pm_per_V": 9.77, "largest_n3r_pm_per_V": 154, "largest_n3r_over_the_permittivity_along_the_field_pm_per_V": 7.87, "of_the_largest_r": {"light_polarised": "at θ = 48° from z, at any φ", "field": "at θ = 71° from z and at the light's φ", "electrons_part_pm_per_V": 1.71, "ions_part_pm_per_V": 8.06, "clamped_permittivity_along_the_field": 34.1, "vibrations_that_give_most": [{"frequency_cm-1": 106, "part_pm_per_V": 3.71, "kinetic_energy": "43% on Ga, 38% on Bi and 10% on O"}, {"frequency_cm-1": 167, "part_pm_per_V": 3.5, "kinetic_energy": "75% on S and 23% on Ga"}]}, "of_the_largest_n3r_over_the_permittivity": {"light_polarised": "at θ = 90° from z, at any φ", "field": "along c", "refractive_index": 2.618, "r_pm_per_V": 5.54, "electrons_part_pm_per_V": 1.35, "ions_part_pm_per_V": 4.19, "clamped_permittivity_along_the_field": 12.6, "vibrations_that_give_most": [{"frequency_cm-1": 336, "part_pm_per_V": 2.88, "kinetic_energy": "43% on Ga, 32% on S and 25% on O"}, {"frequency_cm-1": 204, "part_pm_per_V": 1.01, "kinetic_energy": "37% on Bi, 36% on Ga and 23% on S"}]}, "r_pm_per_V": {"r51": 9.28, "r13": 5.54, "r33": 0.34}, "electrons_parts_pm_per_V": {"r51": 1.66, "r13": 1.35, "r33": -0.65}, "ions_parts_pm_per_V": {"r51": 7.62, "r13": 4.19, "r33": 0.99}, "refractive_indices_for_light_polarised": {"across c": 2.618, "along c": 2.362}}, "ground_state": {"method": "r²SCAN", "program": "dft", "energy_above_hull_meV_per_atom": 73, "magnetic_order": "none"}, "notes_on_the_results": {"notes": ["The electrons' response keeps r²SCAN's own gap, which is about 1.8 eV on its k-mesh, though a mesh can miss the band edges. The cell is clamped, as above its acoustic resonances, so the part that a piezoelectric strain adds is left out.", "The product n³r is largest for about the same light and field as r.", "The remaining notes are on the crystal's structure and ground state.", "Spin–orbit coupling narrows the gap in r²SCAN little, if at all. In our tests on such compounds of Pb, Bi or Po, that gap was typically 20 to 30% narrower than HSE06's, which may itself be too wide."]}, "run_times": {"this_property": ["r²SCAN DFPT Raman tensors and χ⁽²⁾ with their ground state (5 atoms, 144 k-points, 245-point k-mesh for the density and further k-points of its own for the field's response): 28 s on 16 vCPUs (Intel Xeon).", "r²SCAN DFPT Γ-point phonons, permittivity and Born charges with their ground state (5 atoms, 245 k-points, further k-points of its own for the field's response): 53 s on 4 vCPUs (Intel Xeon).", "Together these used 11 vCPU-minutes."]}}